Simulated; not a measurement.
{"formula": "Sr2GdRuO6", "space_group": "P2_1/c", "property": "altermagnetism and spin splitting", "method": {"name": "r²SCAN", "program": "dft", "known_error": "Its classing of a given order agreed with a second analysis for all 137 antiferromagnets in our tests, so it is as sure as the calculated order and structure."}, "notes": ["These values belong to the calculated collinear order, which may well not be the real one, and another order would have others.", "The remaining notes are on the crystal's structure and ground state.", "r²SCAN can choose the wrong magnetic order, or give one to a crystal that really has none."], "caution": "The crystal's structure or ground state is in some doubt; see the notes after the results.", "structure": {"cell": {"a": 5.792, "b": 5.852, "c": 10.013, "beta": 124.9}, "sites": [["Sr", "4e", 0.2596, 0.0374, 0.7507], ["Gd", "2a", 0, 0, 0], ["Ru", "2d", 0.5, 0, 0.5], ["O", "4e", 0.1922, 0.0203, 0.2689], ["O", "4e", 0.2713, 0.6959, 0.0397], ["O", "4e", 0.3498, 0.23, 0.0422]], "relaxed_in": "r²SCAN", "starting_structure": "a calculated one from the Materials Project"}, "values": {"is_altermagnet": false, "largest_spin_moment_within_a_sphere_μB": 6.82, "best_other_order_less_best_altermagnet_meV_per_magnetic_atom": -0.4}, "ground_state": {"method": "r²SCAN", "program": "dft", "energy_above_hull_meV_per_atom": 0, "magnetic_order": "antiferromagnetic"}, "notes_on_the_results": {"notes": ["In the calculated order, Ru spins are opposed in 2/3 of the Ru–Ru pairs at 5.80 Å and in half at 5.83 Å. In the calculated order, Gd spins are opposed in 2/3 of the Gd–Gd pairs at 5.80 Å and in half at 5.83 Å. The real crystal's pattern can be another.", "It isn't an altermagnet, since a translation takes one spin's atoms to the other's, which makes the two spins' bands the same at every k-point. Of the orders that were searched, the best altermagnet lies within 0.5 meV per Gd or Ru atom of it, which is too close to rank. That compares the best order of each sort on the structure and k-points of the search's rougher runs, and so leaves out what each gains by relaxing. The two oppose about the same shares of the near pairs of spins, so a list of orders by those shares may show them as one.", "The remaining notes are on the crystal's structure and ground state.", "In rougher runs, whose k-points may differ, another magnetic order has nearly the lowest one's energy, and a gap in r²SCAN that is about 0.4 eV wider.", "Without a U, the gap in r²SCAN of a compound with moments on an open d shell can be several times too narrow.", "The ground state leaves out spin–orbit coupling, which is strong on Ru, and can change or remove the moments, and with them the order and any gap."]}}